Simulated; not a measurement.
{"formula": "Cs3ScPu2Te6", "space_group": "C2/m", "property": "relaxed structure and formation energy", "method": {"name": "r²SCAN+rVV10", "program": "dft", "known_error": "On compounds of Pa to Cm in our tests, with or without rVV10, it missed over 50 measured formation enthalpies by 0.07 to 0.08 eV per atom and 147 volumes by 2.2% on average."}, "notes": ["A learned potential took the relaxation's first steps, and DFT finished it. No distortion of lower symmetry was looked for, except any that an order of spins or orbitals brings, so the crystal may be unstable against one.", "The values with spin–orbit coupling rest on a further run, with no atom moved and the spins started along c. All the others leave it out. With Pa to Cm we haven't tested the coupling's effect on the formation energy against measurement, and it can differ much between functionals and between programs.", "The hull is built from a list of measured and predicted phases of these elements, in the same method. Most of those were relaxed by a learned potential and then loosely by DFT, which in a few left the potential's cell as it was.", "In our tests the cohesive energies of 22 transition metals missed by 0.4 eV per atom on average, and a compound carries its elements' errors in proportion.", "In our tests the cohesive energies of Th to Cm missed by up to 1 eV per atom.", "The density takes Pu's mass number as 244.", "A label such as Cs1 counts that element's sites, in the structure's order.", "The formation energy is relative to bcc Cs, hcp Sc (ferromagnetic in r²SCAN+rVV10, unlike the real metal; the moments lower that metal by about 40 meV per Sc atom), distorted δ-Pu (not its usual form, antiferromagnetic in r²SCAN+rVV10, unlike the real metal) and trigonal Te.", "Our list of phases has no other structure of this formula, so none was compared.", "A partly filled 5f shell has several states in r²SCAN, and a calculation can end in one that is up to 0.1 eV per atom above the lowest, with another gap and another ranking of the magnetic orders.", "The moments on plutonium are the spins alone, without the orbital moment, which opposes the spin and is usually as large or larger. The real moments on plutonium, and their order, may be quite different, or they may vanish. With five 5f electrons plutonium's real moment is about 1 μB at most, and with six it is zero, so a larger spin here doesn't mean a larger real moment.", "Plutonium has no stable isotope, so this crystal is radioactive.", "Its gap is called direct or indirect in the zone of the magnetic cell, which is twice as large as the crystal's primitive cell and folds its bands.", "With moments on an open 5f shell, the gap in r²SCAN+rVV10 was typically one to two thirds of HSE06's in our tests, both without spin–orbit coupling, which may narrow them.", "r²SCAN+rVV10 can choose the wrong magnetic order, or give one to a crystal that really has none."], "caution": "Some of these results are doubtful; see the notes after them.", "values": {"formation_energy_eV_per_atom": -1.466, "energy_above_hull_meV_per_atom": 8, "cohesive_energy_eV_per_atom": 3.88, "band_gap_eV": 0.66, "gap_is_direct": true, "least_direct_gap_eV": 0.66, "density_g_per_cm3": 6.01, "volume_Å3_per_atom": 39.07, "magnetic_order": "antiferromagnetic", "kind_of_order_is_decided_in_this_method": true, "net_moment_μB_per_formula_unit": 0.0, "formation_energy_with_spin_orbit_eV_per_atom": -1.445, "band_gap_with_spin_orbit_eV": 0.58, "dimensions_of_bonding": 3, "is_polar": false, "nearest_neighbours_Å": {"Sc–Te": 2.98, "Pu–Te": 3.15, "Cs–Te": 3.75}, "neighbours": {"Cs1": "6 Te (4 at 3.75 and 2 at 3.86 Å)", "Cs2": "6 Te (2 at 3.75, 2 at 3.78 and 2 at 3.84 Å)", "Sc": "6 Te (4 at 2.98 and 2 at 3.00 Å) [ScTe₆ octahedron, angles 87 to 93°]", "Pu": "6 Te (2 at 3.15 and 4 at 3.16 Å) [PuTe₆ octahedron, angles 81 to 96°]", "Te1": "1 Sc at 3.00 Å, 2 Pu at 3.16 Å and 3 Cs (2 at 3.78 and 1 at 3.86 Å)", "Te2": "1 Sc at 2.98 Å, 2 Pu at 3.15 and 3.16 Å and 3 Cs (2 at 3.75 and 1 at 3.84 Å)"}, "lowest_mixture_of_other_formulas": [{"formula": "CsPuTe2", "space_group": "P6_3/mmc", "share_of_atoms": 0.667, "formation_energy_eV_per_atom": -1.468, "structure_is_from": "Alexandria"}, {"formula": "CsScTe2", "space_group": "P6_3/mmc", "share_of_atoms": 0.333, "formation_energy_eV_per_atom": -1.485, "structure_is_from": "Alexandria"}], "energy_above_that_mixture_meV_per_atom": 8}, "structure": {"cell": {"a": 7.799, "b": 13.68, "c": 9.18, "beta": 106.79}, "sites": [["Cs", "2a", 0, 0, 0], ["Cs", "4g", 0, 0.3273, 0], ["Sc", "2d", 0, 0.5, 0.5], ["Pu", "4h", 0, 0.1659, 0.5], ["Te", "4i", 0.2461, 0, 0.691], ["Te", "8j", 0.2206, 0.3417, 0.6876]], "relaxed_in": "r²SCAN+rVV10", "before_relaxation": {"source": "a calculated one from the Alexandria database", "space_group": "C2/m", "cell": {"a": 7.879, "b": 13.647, "c": 9.249, "beta": 106.53}, "sites": [["Cs", "2a", 0, 0, 0], ["Cs", "4g", 0, 0.33, 0], ["Sc", "2d", 0, 0.5, 0.5], ["Pu", "4h", 0, 0.1664, 0.5], ["Te", "4i", 0.2429, 0, 0.6871], ["Te", "8j", 0.2217, 0.3402, 0.6857]]}}, "notes_on_the_results": {"notes": ["Through its 6 Te, Sc shares edges with 6 Pu. Through its 6 Te, Pu shares edges with 3 Sc and 3 Pu. That count leaves out Cs.", "Spin–orbit coupling changes the gap by at most a third, and on average narrows the direct gaps by under a third of the least one, so the bands are taken not to be inverted by it. Its band edges weren't searched for again with spin–orbit coupling, so its gap with that may be too wide."]}, "run_times": {"relaxation_and_ground_state": ["The learned potential PET-OMat, first guess at the structure, which DFT may not use (12 atoms): 10 s on 4 vCPUs (Intel Xeon).", "r²SCAN+rVV10 single point (12 atoms, 3×3×3 k-mesh, spin-polarised): 2.0 min on 4 vCPUs (Intel Xeon).", "r²SCAN+rVV10 single point, 15 runs (spin-polarised, light settings): from 62 s (12 atoms, 128 k-points) to 4.2 min (24 atoms, 64 k-points) on 16 vCPUs, summing to 36 min.", "r²SCAN+rVV10 relaxation, 4 runs (spin-polarised): from 6.0 min (24 atoms, 48 k-points, 2 steps) to 10 min (12 atoms, 100 k-points, 7 steps) on 16 vCPUs (Intel Xeon), summing to 34 min.", "r²SCAN+rVV10 single point with band energies, 3 runs (24 atoms, spin-polarised): from 2.3 min (12 k-points, bands at 13 k-points) to 9.6 min (48 k-points, bands at 81 k-points) on 16 vCPUs (Intel Xeon), summing to 16 min.", "r²SCAN+rVV10+SOC single point with band energies (24 atoms, 12 k-points, bands at 13 k-points): 28 min on 16 vCPUs (Intel Xeon).", "Together these used 30 vCPU-hours."]}}